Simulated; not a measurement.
{"formula": "CdGaICl4", "space_group": "C2/m", "property": "orbital make-up of the electronic states", "method": {"name": "r²SCAN+rVV10, with Löwdin's projections of the states", "program": "our DFT code", "known_error": "In our tests on 61 crystals, our DFT code and VASP agreed within 0.05 eV on a centre and 1 point on a share nine times in ten, but another choice of orbitals often changes a share by 10 to 60% of itself, and typically moves a centre by 0.1 eV, or by 0.3 for an early metal's d and 0.7 for a metal's p."}, "notes": ["Our DFT code projects the states on free atoms' orbitals, made orthogonal by Löwdin's method, and our own script averages over energy, so counts and shares are approximate.", "A shell's centre is the mean energy of the middle 80% of its filled states, over all its element's atoms, and its marks are the means around their 10% and 90% points. Its count includes its share of the bonds, so a formally empty shell has one too.", "In our tests against measurement (in arXiv:1505.05245 and arXiv:2007.11150), r²SCAN put the d states of Zn and Cd 1.6 to 3.2 eV too high.", "Energies are from the valence-band top, and states are counted down to −17 eV. A shell may have gaps between its marks, so its centre is a mean and needn't be a level. Weight in a distant band can pull a mark far out, and the centre too.", "The shares of the highest filled and the lowest empty state are means over any states that are degenerate with them. Those within 0.3 eV can differ, since a flatter band nearby can outweigh that state.", "These states are calculated without spin–orbit coupling, which would split I 5p.", "The remaining notes are on the crystal's structure and ground state.", "The gap of a halide in r²SCAN+rVV10 is typically 25 to 35% too narrow, by our tests."], "caution": "Some of these results are doubtful; see the notes after them.", "structure": {"cell": {"a": 19.326, "b": 6.995, "c": 6.128, "beta": 91.17}, "sites": [["Cd", "4i", 0.082, 0, 0.221], ["Ga", "4i", 0.3656, 0, 0.5998], ["I", "4i", 0.0635, 0, 0.7458], ["Cl", "4i", 0.3506, 0, 0.2544], ["Cl", "4i", 0.4667, 0, 0.7512], ["Cl", "8j", 0.1846, 0.2401, 0.2615]], "relaxed_in": "r²SCAN+rVV10", "starting_structure": "a calculated one from the Alexandria database"}, "values": {"filled_shells": {"Cd 4d": {"electrons_per_atom": 10.0, "centre_eV": -7.77, "lower_mark_eV": -7.9, "upper_mark_eV": -7.6}, "Ga 4s": {"electrons_per_atom": 0.9, "centre_eV": -8.39, "lower_mark_eV": -15.3, "upper_mark_eV": -5.4}, "Ga 4p": {"electrons_per_atom": 1.5, "centre_eV": null, "lower_mark_eV": null, "upper_mark_eV": -2.5}, "I 5p": {"electrons_per_atom": 5.5, "centre_eV": -1.26, "lower_mark_eV": -3.2, "upper_mark_eV": -0.2}, "Cl 3p": {"electrons_per_atom": 5.4, "centre_eV": -2.13, "lower_mark_eV": -4.3, "upper_mark_eV": -0.8}}, "shares_within_0.3_eV_of_the_valence_band_top_percent": {"I 5p": 72, "Cl 3p": 26, "Cd 4d": 1, "the rest": 1}, "shares_within_0.3_eV_of_the_conduction_band_bottom_percent": {"I 5p": 13, "Cl 3p": 12, "Ga 4p": 1, "Ga 4s": 1, "the rest": 72}, "shares_of_the_highest_filled_state_percent": {"I 5p": 71, "Cl 3p": 28}, "shares_of_the_lowest_empty_state_percent": {"Cl 3p": 12, "I 5p": 9, "Ga 4s": 2, "Ga 4p": 1, "the rest": 75}}, "ground_state": {"method": "r²SCAN+rVV10", "program": "our DFT code", "energy_above_hull_meV_per_atom": 64, "magnetic_order": "none"}, "notes_on_the_results": {"notes": ["Part of Ga 4p lies far down, among the s bands, which pull its lower mark down to −15.3 eV, and can pull its centre too, which comes out at −7.56 eV, so neither is given as a value.", "The rest of the states lies in shells that aren't named, such as most elements' outer s, or in no orbital, as between the atoms. At the conduction-band bottom it is so large that the named shells are a poor description. Most metals' empty p shells aren't projected on, so their neighbours' counts and shares take in part of that weight.", "The remaining notes are on the crystal's structure and ground state.", "The crystal's relaxation moved far from the starting structure."]}, "run_times": {"this_property": ["Our DFT code, r²SCAN+rVV10 single point with density of states (14 atoms, 4×4×4 k-mesh, 9×9×9 k-mesh for the density of states): 66 s on 16 vCPUs (Intel Xeon)."]}}